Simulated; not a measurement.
{"formula": "RuSe2", "space_group": "Pa-3", "property": "the gap and the moments in HISS, a hybrid with two range separations", "method": {"name": "a middle-range hybrid, starting from the crystal as relaxed in r²SCAN", "program": "dft", "run_in": "HISS", "in_general": "HISS has exact exchange only at middle range (Lucero et al., 2012). Spin–orbit coupling and zero-point motion are left out. Allowing for those, in our tests it usually beat HSE06 in main-group semiconductors above 1.5 eV (tetrahedral ones mostly within 0.3), copper and silver halides, and wide-gap ionic crystals, though there it stays too narrow. Narrower gaps were too wide, and transition-metal oxides' by up to 3 eV. The DFT code gives the levels and the moments, and our own scripts find the band edges among them.", "caveats": ["The authors of HISS fitted its three parameters partly to the band gaps of a small set of solids, and this crystal may have been among them."]}, "notes": ["The DFT code calculated the crystal as relaxed in r²SCAN, with no atom moved, in HISS, which has exact exchange only at middle range, on PBE: at most 36%, where two electrons are 0.8 Å apart, and none where they meet or are far apart."], "structure": {"cell": {"a": 5.971}, "sites": [["Ru", "4a", 0, 0, 0], ["Se", "8c", 0.3803, 0.3803, 0.3803]], "relaxed_in": "r²SCAN", "starting_structure": "a measured one from the Crystallography Open Database"}, "values": {"band_gap_by_HISS_in_eV": 1.74, "excess_of_the_least_direct_gap_over_the_band_gap_by_HISS_in_eV": 0}, "notes_on_the_results": {"notes": ["Band gap (HISS): 1.74 eV, direct, at Γ. r²SCAN's own gap is 0.50 eV, from a point near k = (0.41, 0, 0) to Γ, and its least direct gap is 0.81 eV. Here k is in the reciprocal axes of the conventional cell."]}, "run_times": {"this_calculation": ["HISS single point with band energies (12 atoms, 5×5×5 k-mesh, bands at 2 k-points): 1.7 min on 16 vCPUs (Intel Xeon)."]}}